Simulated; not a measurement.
{"formula": "BaRh6SiSb3", "space_group": "P-6m2", "property": "electric field gradients and quadrupole couplings", "method": {"name": "r²SCAN", "program": "dft", "known_error": "In our tests on 74 crystals, 83 quadrupole couplings of various elements lay typically 10% from the measured ones, and within 25% four times in five, though small ones can be far off."}, "notes": ["The gradients are for atoms at rest. Vzz is the tensor's principal value of largest size. A coupling is the size of eQVzz/h, for the isotope's tabulated quadrupole moment Q (Stone, IAEA, INDC(NDS)-0833, 2021). A site's number counts its element's sites in the structure's order.", "Spin–orbit coupling is left out, which can move the gradients at and beside Sb. In our tests it moved some heavy elements' by next to nothing, and Bi's in Bi₂Se₃ by over half."], "caution": "Some of these results are doubtful; see the notes after them.", "structure": {"cell": {"a": 7.523, "c": 3.997}, "sites": [["Ba", "1a", 0, 0, 0], ["Rh", "3j", 0.5237, 0.4763, 0], ["Rh", "3k", 0.2124, 0.7876, 0.5], ["Si", "1c", "1/3", "2/3", 0], ["Sb", "3k", 0.8052, 0.1948, 0.5]], "relaxed_in": "r²SCAN", "starting_structure": "a calculated one from the Open Quantum Materials Database"}, "values": {"sites": {"Ba": {"Vzz_1e21_V_per_m2": -0.57, "asymmetry": 0.0, "isotope": "137Ba", "quadrupole_coupling_size_MHz": 3.24, "highest_NQR_line_MHz": 1.62}, "Rh1": {"Vzz_1e21_V_per_m2": 0.34, "asymmetry": 0.76}, "Rh2": {"Vzz_1e21_V_per_m2": -1.65, "asymmetry": 0.14}, "Si": {"Vzz_1e21_V_per_m2": -0.01}, "Sb": {"Vzz_1e21_V_per_m2": 11.9, "asymmetry": 0.47, "Vzz_axis": "at right angles to c", "isotope": "121Sb", "quadrupole_coupling_size_MHz": 156, "highest_NQR_line_MHz": 45.0}}}, "ground_state": {"method": "r²SCAN", "program": "dft", "energy_above_hull_meV_per_atom": 44, "magnetic_order": "none"}, "notes_on_the_results": {"notes": ["By Löwdin's projections, Sb's p orbital along the axis of Vzz holds 1.00 electrons, and the two across it 1.13 each on average. These counts move charge from anions to cations, so they compare only between sites with like neighbours, and to about 0.03 electron. In our tests an imbalance of under 0.2 electron followed the gradient poorly.", "At Ba, Rh1, Rh2 and Si, a coarser mesh of k-points may change the gradient by up to a quarter, or by 0.04 × 10²¹ V/m² where it is small.", "At Si the asymmetry comes out as 0.00. Only Vzz is given as a value, and it shows only that the gradient is near zero, since in a metal so small a one may be mostly the k-mesh's noise."]}, "run_times": {"this_property": ["r²SCAN single point with electric field gradients (11 atoms, 1,296 k-points): 16 s on 16 vCPUs (AMD EPYC).", "r²SCAN single point with electric field gradients (11 atoms, 637 k-points): 37 s on 4 vCPUs (AMD EPYC).", "r²SCAN single point (11 atoms, 637 k-points): 53 s on 4 vCPUs (AMD EPYC).", "Together these used 10 vCPU-minutes."]}}